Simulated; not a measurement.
{"formula": "ScInSn2", "space_group": "P4/mmm", "property": "electric field gradients and quadrupole couplings", "method": {"name": "r²SCAN", "program": "dft", "known_error": "In our tests on 74 crystals, 83 quadrupole couplings of various elements lay typically 10% from the measured ones, and within 25% four times in five, though small ones can be far off."}, "notes": ["The gradients are for atoms at rest. Vzz is the tensor's principal value of largest size. A coupling is the size of eQVzz/h, for the isotope's tabulated quadrupole moment Q (Stone, IAEA, INDC(NDS)-0833, 2021).", "Spin–orbit coupling is left out, which can move the gradients at and beside In and Sn. In our tests it moved some heavy elements' by next to nothing, and Bi's in Bi₂Se₃ by over half.", "The remaining notes are on the crystal's structure and ground state.", "r²SCAN puts grey tin, the reference for Sn, about 0.1 eV per atom too far below white tin, the metal (against the real difference in Mehl et al., arXiv:2010.07168). So a metal's formation energy can be about 0.1 eV too high for each Sn atom, as our fit to measured intermetallics also finds, with a wide scatter. That changes its energy above the hull only where elemental Sn is a competing phase."], "caution": "Some of these results are doubtful; see the notes after them.", "structure": {"cell": {"a": 3.996, "c": 6.15}, "sites": [["Sc", "1a", 0, 0, 0], ["In", "1b", 0, 0, 0.5], ["Sn", "2h", 0.5, 0.5, 0.2364]], "relaxed_in": "r²SCAN", "starting_structure": "a calculated one from the Alexandria database"}, "values": {"sites": {"Sc": {"Vzz_1e21_V_per_m2": 0.32, "asymmetry": 0.0, "isotope": "45Sc", "quadrupole_coupling_size_MHz": 1.71, "highest_NQR_line_MHz": 0.367}, "In": {"Vzz_1e21_V_per_m2": -14.1, "asymmetry": 0.0, "Vzz_axis": "along c (towards a neighbouring Sc)", "isotope": "115In", "quadrupole_coupling_size_MHz": 263, "highest_NQR_line_MHz": 43.8}, "Sn": {"Vzz_1e21_V_per_m2": 11.5, "asymmetry": 0.0}}}, "ground_state": {"method": "r²SCAN", "program": "dft", "energy_above_hull_meV_per_atom": 110, "magnetic_order": "none"}, "notes_on_the_results": {"notes": ["By Löwdin's projections, In's p orbital along the axis of Vzz holds 0.76 electrons, and the two across it 0.52 each on average. These counts move charge from anions to cations, so they compare only between sites with like neighbours, and to about 0.03 electron. In our tests such counts followed large changes of a gradient, but not always those of about 10%.", "At Sc and Sn, a coarser mesh of k-points may change the gradient by up to a quarter, or by 0.04 × 10²¹ V/m² where it is small."]}, "run_times": {"this_property": ["r²SCAN single point with electric field gradients (4 atoms, 10,192 k-points): 23 s on 16 vCPUs (Intel Xeon).", "r²SCAN single point with electric field gradients (4 atoms, 4,046 k-points): 22 s on 4 vCPUs (Intel Xeon).", "r²SCAN single point (4 atoms, 2,268 k-points): 26 s on 4 vCPUs (Intel Xeon).", "Together these used 9.3 vCPU-minutes."]}}